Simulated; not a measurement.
{"formula": "Ca2MgAg3Sn4", "space_group": "P-4m2", "property": "Bader charges", "method": {"name": "r²SCAN, with Bader's analysis of the density", "program": "our DFT code", "known_error": "In our tests on over 100 crystals, our DFT code's and VASP's mean charges of an element differed by 0.01 e in the median, and by about 0.3 e at most, in perchlorates, where our DFT code's match a calculation with all the electrons."}, "notes": ["Sites are numbered by element in the order of the structure's list, and are given only where an element's atoms differ by 0.05 e or more.", "A Bader charge is not an oxidation state: in a salt it's usually smaller, and in an alloy it also counts how the atoms share the space.", "Our own script averages the atoms' charges, and gives any maximum of the density on a bond between two like atoms of a non-metal or metalloid to those atoms.", "Electrons between the atoms, as in an electride, count as an atom's unless the density has a maximum there.", "The values leave out spin–orbit coupling.", "The remaining notes are on the crystal's structure and ground state.", "r²SCAN puts grey tin, the reference for Sn, about 0.1 eV per atom too far below white tin, the metal (against the real difference in Mehl et al., arXiv:2010.07168). So a metal's formation energy can be about 0.1 eV too high for each Sn atom, as our fit to measured intermetallics also finds, with a wide scatter. That changes its energy above the hull only where elemental Sn is a competing phase."], "values": {"mean_charges_e": {"Ca": 1.44, "Mg": 1.53, "Ag": -0.65, "Sn": -0.62}, "charges_of_unlike_sites_e": {"Sn1": -0.06, "Sn2": -0.07, "Sn3": -1.17}, "mean_basin_volumes_Å3": {"Ca": 16.0, "Mg": 7.1, "Ag": 26.1, "Sn": 32.1}}, "structure": {"cell": {"a": 4.416, "c": 12.613}, "sites": [["Ca", "2g", 0, 0.5, 0.2476], ["Mg", "1a", 0, 0, 0], ["Ag", "1b", 0.5, 0.5, 0], ["Ag", "2g", 0, 0.5, 0.6453], ["Sn", "1c", 0.5, 0.5, 0.5], ["Sn", "1d", 0, 0, 0.5], ["Sn", "2g", 0, 0.5, 0.8571]], "relaxed_in": "r²SCAN", "starting_structure": "a calculated one from the Alexandria database"}, "ground_state": {"method": "r²SCAN", "program": "our DFT code", "energy_above_hull_meV_per_atom": 42, "magnetic_order": "none"}, "run_times": {"this_property": ["Our DFT code, r²SCAN single point with Bader charges (10 atoms, 384 k-points): 60 s on 4 vCPUs (Intel Xeon)."]}}